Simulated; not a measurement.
{"formula": "Cs2KHgCl5", "space_group": "Cmc2_1", "property": "orbital make-up of the electronic states", "method": {"name": "r²SCAN+rVV10, with Löwdin's projections of the states", "program": "our DFT code", "known_error": "In our tests on 61 crystals, our DFT code and VASP agreed within 0.05 eV on a centre and 1 point on a share nine times in ten, but another choice of orbitals often changes a share by 10 to 60% of itself, and typically moves a centre by 0.1 eV, or by 0.3 for an early metal's d and 0.7 for a metal's p."}, "notes": ["Our DFT code projects the states on free atoms' orbitals, made orthogonal by Löwdin's method, and our own script averages over energy, so counts and shares are approximate.", "A shell's centre is the mean energy of the middle 80% of its filled states, over all its element's atoms, and its marks are the means around their 10% and 90% points. Its count includes its share of the bonds, so a formally empty shell has one too.", "Energies are from the valence-band top, and states are counted down to −17 eV. A shell may have gaps between its marks, so its centre is a mean and needn't be a level. Weight in a distant band can pull a mark far out, and the centre too.", "The shares of the highest filled and the lowest empty state are means over any states that are degenerate with them. Those within 0.3 eV can differ, since a flatter band nearby can outweigh that state.", "The empty d shell of Cs isn't projected on, so the other atoms' shares take in part of that weight.", "These states are calculated without spin–orbit coupling, which would split Cs 5p and Hg 5d.", "The remaining notes are on the crystal's structure and ground state.", "The gap of a halide in r²SCAN+rVV10 is typically 25 to 35% too narrow, by our tests."], "caution": "Some of these results are doubtful; see the notes after them.", "values": {"filled_shells": {"Cs 5p": {"electrons_per_atom": 6.0, "centre_eV": -5.98, "lower_mark_eV": -6.2, "upper_mark_eV": -5.5}, "K 3p": {"electrons_per_atom": 6.0, "centre_eV": -11.24, "lower_mark_eV": -11.4, "upper_mark_eV": -11.1}, "Hg 5d": {"electrons_per_atom": 10.0, "centre_eV": -5.12, "lower_mark_eV": -5.5, "upper_mark_eV": -3.5}, "Cl 3p": {"electrons_per_atom": 5.7, "centre_eV": -0.98, "lower_mark_eV": -2.9, "upper_mark_eV": -0.2}}, "shares_within_0.3_eV_of_the_valence_band_top_percent": {"Cl 3p": 94, "Hg 5d": 3, "the rest": 3}, "shares_within_0.3_eV_of_the_conduction_band_bottom_percent": {"Cl 3p": 31, "the rest": 68}, "shares_of_the_highest_filled_state_percent": {"Cl 3p": 88, "Hg 5d": 10, "the rest": 2}, "shares_of_the_lowest_empty_state_percent": {"Cl 3p": 28, "the rest": 72}}, "structure": {"cell": {"a": 4.589, "b": 18.567, "c": 13.896}, "sites": [["Cs", "4a", 0, 0.105, 0], ["Cs", "4a", 0, 0.1534, 0.3804], ["K", "4a", 0, 0.2105, 0.6767], ["Hg", "4a", 0, 0.4791, 0.2526], ["Cl", "4a", 0, 0.042, 0.6638], ["Cl", "4a", 0, 0.2816, 0.0357], ["Cl", "4a", 0, 0.3414, 0.314], ["Cl", "4a", 0, 0.3832, 0.6922], ["Cl", "4a", 0, 0.4792, 0.9262]], "relaxed_in": "r²SCAN+rVV10", "starting_structure": "a calculated one from the Alexandria database"}, "ground_state": {"method": "r²SCAN+rVV10", "program": "our DFT code", "energy_above_hull_meV_per_atom": 37, "magnetic_order": "none"}, "notes_on_the_results": {"notes": ["The highest energy at which Cs 5p holds most of the states is −5.72 eV, and the next band begins 0.15 eV above that. The highest energy at which K 3p holds most of the states is −11.07 eV, and the next band begins 4.75 eV above that.", "The rest of the states lies in shells that aren't named, such as most elements' outer s, or in no orbital, as between the atoms. At the conduction-band bottom it is so large that the named shells are a poor description. Most metals' empty p shells aren't projected on, so their neighbours' counts and shares take in part of that weight."]}, "run_times": {"this_property": ["Our DFT code, r²SCAN+rVV10 single point with density of states (18 atoms, 108 k-points, 676-point k-mesh for the density of states): 4.1 min on 16 vCPUs (Intel Xeon)."]}}